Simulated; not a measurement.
{"formula": "Ag7TaS6", "space_group": "Pc", "property": "point defect", "of": {"defect": "Sr on Ag's site", "site": ["Ag", "2a", 0.8293, 0.344, 0.5662]}, "method": {"name": "HSE06 supercell at one k-point, with the atoms held where r²SCAN left them after a search in PBEsol, and corrected for its size", "program": "VASP 6.6.1, with our DFT code for the band gap and the permittivities, and pydefect 0.10.1 for the correction"}, "notes": ["Only the nearest neighbours are listed, so longer bonds may be left out.", "A shallow level's depth isn't the hybrid's own, since the model takes its mass and permittivity from the study in r²SCAN.", "The remaining notes are on the crystal's structure and ground state.", "r²SCAN puts Cu's and Ag's filled d levels too high, so such a compound's gap is typically 0.6 to 1.1 eV too narrow, and can close."], "caution": "Some of these results are doubtful; see the notes after them.", "structure": {"cell": {"a": 7.75, "b": 7.264, "c": 13.249, "beta": 126.58}, "sites": [["Ag", "2a", 0, 0.0147, 0], ["Ag", "2a", 0.0302, 0.4277, 0.9606], ["Ag", "2a", 0.2802, 0.4695, 0.7588], ["Ag", "2a", 0.4436, 0.1406, 0.9361], ["Ag", "2a", 0.6183, 0.2134, 0.7972], ["Ag", "2a", 0.8293, 0.344, 0.5662], ["Ag", "2a", 0.9599, 0.0347, 0.1987], ["Ta", "2a", 0.5727, 0.2479, 0.2615], ["S", "2a", 0.4624, 0.2341, 0.3892], ["S", "2a", 0.4212, 0.0115, 0.1198], ["S", "2a", 0.443, 0.4931, 0.6381], ["S", "2a", 0.8188, 0.273, 0.0325], ["S", "2a", 0.9391, 0.2471, 0.3629], ["S", "2a", 1.0669, 0.2691, 0.7964]], "relaxed_in": "r²SCAN", "starting_structure": "a measured one from the Crystallography Open Database"}, "values": {"host_band_gap_eV": 1.69, "stable_charges": [1, 0], "transition_levels": [{"charges": "+1/0", "above_valence_band_eV": 1.67, "below_conduction_band_eV": 0.02, "kind": "shallow donor"}]}, "ground_state": {"method": "r²SCAN", "program": "our DFT code", "energy_above_hull_meV_per_atom": 8, "magnetic_order": "none"}, "notes_on_the_results": {"notes": ["Charges from +1 to −1 were calculated, in a supercell of 56 atoms whose images lie 10.6 Å apart. There, at one mean-value k-point, away from Γ, VASP relaxed twelve defect structures with PBEsol, and then, with r²SCAN, the best at each charge that the defect held. A relaxation stops, often at its first step in the second functional, once it is predicted to gain under 4 meV more in the first or 8 meV in the second, and that gain is counted. One that runs out of steps may have up to 50 meV left. The size correction (after Kumagai and Oba) uses a static permittivity taken as 12.2 to 17.5 by axis. In our DFT code's perturbation theory with r²SCAN a polar vibration is too near zero in frequency to fix the permittivity, and that vibration is taken as real and very soft. Of three sites it is on the one that is lowest at a charge of +1, by 0.20 and 0.24 eV in PBEsol. Its other charges were started only there, and on another site its levels may differ. Of the seven sites that Ag has, only three were calculated.", "VASP then ran HSE06 on two of the defect's structures and on the perfect cell, with the atoms held. Those are the states that were stable in r²SCAN or might become so, and the hybrid hasn't tested any other charge. The valence-band top is the perfect cell's highest level, moved by r²SCAN's step from its k-point to the true top, and the gap of 1.7 eV is HSE06's by our DFT code. These values leave out spin–orbit coupling, which hardly changes the ground state's gap.", "As the Fermi level rises through the gap, the defect's charge goes from +1 to 0. (+1/0) is shallow: no deeper state of its electron was found, and a hydrogen-like model with a calculated band mass of 0.3 free-electron masses binds it by roughly 0.021 eV. No negative state was found to be stable in the gap.", "Counting from the valence-band top, the study from r²SCAN's energies, in the same gap, has (+1/0) shallow, about 0.021 eV from the conduction-band bottom by a hydrogen-like model.", "At a charge of +1, it has 5 S at 2.85 to 3.22 Å, where Ag had 4 S at 2.50 to 3.35 Å and 1 Ag at 2.99 Å (of which 1 Ag is now 3.56 Å away), and lies 0.9 Å off the site, and one S atom has moved 0.9 Å towards the defect's site.", "In HSE06 some of the charge is in a band at a charge of 0, so that state is left out.", "At a charge of −1 the extra electrons spread widely from each of the search's usual starting structures that settled in PBEsol, whose conduction band lies too low. So four distorted starting structures were relaxed again at a k-point where that band lies 0.39 eV higher. None gave a settled structure with those electrons localised in the gap. A DX centre isn't ruled out.", "These further numbers aren't settled. A state at a charge of 0 isn't counted, since some of the charge is in a band. If it is counted, then by HSE06's own states, at +1 and 0, (+1/0) lies 0.85 eV inside the conduction band. The energy of so spread an electron depends on the cell. At its one k-point, the perfect crystal's lowest empty level lies 0.63 eV above the conduction-band bottom, and the electron gains up to 0.11 eV by exchange with itself.", "The remaining notes are on the crystal's structure and ground state.", "The crystal's relaxation moved far from the starting structure.", "Learned potentials relaxed some other structures of this formula and put them higher, and DFT didn't calculate them, so one may still be lower."], "on_the_method": {"known_error": "Twenty donors' levels were 0.13 eV from measured ones on average, but the eight deeper than 0.1 eV were 0.3 off and the worst 1.2."}}, "run_times": {"this_property": ["Our DFT code, r²SCAN single point (28 atoms, 18 k-points): 32 s on 4 vCPUs (AMD EPYC).", "Our DFT code, HSE06 single point with band energies (28 atoms, 24 k-points, bands at 3 k-points): 7.0 min on 32 vCPUs (AMD EPYC).", "Our DFT code, r²SCAN single point with band energies (28 atoms, 32 k-points, bands at 4 k-points): 16 s on 16 vCPUs (AMD EPYC).", "Our DFT code, r²SCAN DFPT Γ-point phonons, permittivity and Born charges with their ground state (28 atoms, 36 k-points, further k-points of its own for the field's response): 8.7 min on 16 vCPUs (AMD EPYC).", "Our DFT code, r²SCAN DFPT Γ-point phonons with their ground state (28 atoms, 150 k-points): 22 min on 16 vCPUs (AMD EPYC).", "pydefect, finite-size charge corrections, 13 runs: 2 to 4 s each on 4 vCPUs (AMD EPYC), summing to 40 s.", "Its runs, timed or not, include those on the perfect crystal, and the semilocal search for the defect's structures."]}}